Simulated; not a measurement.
{"formula": "Hg4CdTeSe4", "space_group": "I-4m2", "property": "surface energy and work function", "of": {"face": "(1 0 1)", "terminations": ["Hg, with Se at 0.21 Å and Cd at 0.85 Å beneath it as cut", "Se, with Hg at 0.21 Å and Se at 0.84 Å beneath it as cut"]}, "method": {"name": "r²SCAN+rVV10 on a slab", "program": "dft", "known_error": "In our r²SCAN tests, work functions were 0.2 eV too low on average and up to 0.7 (37 faces of 16 crystals), and five elements' mean surface energies within 21% of measurement; compounds' are untested."}, "notes": ["The surface stress is rough: in our test on one face of a metal, it went from 0.8 to 1.9 N/m with the mesh and the thickness.", "The cut breaks 4.4 Hg–Se (2.67 Å), 1.5 Cd–Se (2.65 Å) and 1.5 Hg–Te (2.80 Å) bonds per nm², for the two new faces together.", "The slab's two sides differ, so its energy and stress are their means, and any pair of numbers is in the order of the terminations.", "The slab is bare and stoichiometric. A learned potential (PET-OMat) chose its cut and starting positions, from which r²SCAN+rVV10 relaxed it, with its middle held. A reconstruction may have been missed, and no other thickness was tried.", "The values leave out spin–orbit coupling."], "caution": "Some of these results are doubtful; see the notes after them.", "values": {"mean_surface_energy_J_per_m2": 0.36, "work_function_eV": [4.46, 5.47], "mean_tensile_surface_stress_averaged_over_directions_N_per_m": 0.3, "outer_atoms_move_out_from_slab_middle_A": [{"Hg": -0.51}, {"Se": 0.03}]}, "structure": {"cell": {"a": 4.404, "c": 30.912}, "sites": [["Hg", "4e", 0, 0, 0.1942], ["Hg", "4e", 0, 0, 0.4037], ["Cd", "2a", 0, 0, 0], ["Te", "2c", 0, 0.5, 0.25], ["Se", "4f", 0, 0.5, 0.0476], ["Se", "4f", 0, 0.5, 0.6452]], "relaxed_in": "r²SCAN+rVV10", "starting_structure": "a calculated one, made by putting other elements into a structure from the Materials Project or the Crystallography Open Database and relaxing it with the learned potential PET-OMat", "slab": {"atoms": 30, "thickness_A": 13.1, "surface_cell": {"a": 4.4, "b": 15.77, "gamma": 98.0}}}, "ground_state": {"method": "r²SCAN+rVV10", "program": "dft", "energy_above_hull_meV_per_atom": 23, "magnetic_order": "none"}, "notes_on_the_results": {"notes": ["The atoms of so soft a crystal can stay where the learned potential left them, with forces under the limit, so the outer atoms' moves are unsure.", "Another cut of this face gives 0.37 J/m², as the mean of its two sides.", "The remaining notes are on the crystal's structure and ground state.", "The ground state's bands, in r²SCAN+rVV10, touch or overlap only slightly, and that functional can close a real gap."]}, "run_times": {"this_property": ["The learned potential PET-OMat, first guess at the structure, which DFT may not use (10 atoms): 13 s on 4 vCPUs (Intel Xeon).", "The learned potential PET-OMat, screening and relaxations of candidate slabs, 3 runs (at most 112 atoms): from 46 s (1 face) to 6.5 min (14 faces) on 16 vCPUs, summing to 8.8 min.", "r²SCAN+rVV10 relaxation in a fixed cell, 3 runs (cell with vacuum): from 51 s (20 atoms, 36 k-points, 5 steps) to 2.7 min (20 atoms, 36 k-points, 6 steps) on 16 vCPUs, summing to 4.9 min.", "r²SCAN+rVV10 single point, 3 runs (cell with vacuum): from 54 s (20 atoms, 81 k-points) to 2.3 min (30 atoms, 52 k-points) on 16 vCPUs, summing to 4.6 min.", "r²SCAN+rVV10 single point, 3 runs: from 4.7 min (10 atoms, 810 k-points) to 10 min (10 atoms, 780 k-points) on 4 vCPUs, summing to 21 min.", "r²SCAN+rVV10 single point, 2 runs (cell with vacuum): 6 s (30 atoms, 52 k-points) and 8 s (50 atoms, 27 k-points) on one H100 GPU.", "r²SCAN+rVV10 single point with band energies, 3 runs (cell with vacuum): from 1.9 min (20 atoms, 81 k-points, bands at 20 k-points) to 6.8 min (50 atoms, 27 k-points, bands at 10 k-points) on 16 vCPUs (Intel Xeon), summing to 11 min.", "r²SCAN+rVV10 relaxation in a fixed cell, 2 runs (cell with vacuum, 6 steps): 8 s (30 atoms, 27 k-points) and 10 s (50 atoms, 12 k-points) on one H100 GPU.", "Together these used 9.1 vCPU-hours and 32 s of an H100.", "These runs were for 5 cuts of its faces together."]}}